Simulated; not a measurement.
{"formula": "SnGe3Te4", "space_group": "R3m", "property": "Raman spectrum", "method": {"name": "harmonic modes at Γ, from force constants by displacements in r²SCAN+rVV10, and Born charges and Raman tensors by perturbation theory in r²SCAN, with Placzek's formula for a powder's areas at 532 nm and 300 K, off resonance", "program": "The DFT code, with our own scripts for the modes, their symmetries and their areas", "known_error": "In our tests on 40 insulators, half of 110 measured Raman lines were met within 1.4%, and nine in ten within 7%."}, "notes": ["Those differ slightly, which adds to the error of any difference between the runs, and can by itself fail a check.", "Strongest means of largest area. Widths aren't calculated, and a narrow line may stand taller.", "The k-points can move a metal's low modes far: in our tests a denser mesh raised one by half in one metal, and made a large imaginary one real in another.", "The values leave out spin–orbit coupling.", "The remaining notes are on the crystal's structure and ground state.", "The ground state's two gaps alone don't show whether spin–orbit coupling has inverted the bands."], "caution": "Some of these results are doubtful; see the notes after them.", "structure": {"cell": {"a": 8.494, "c": 11.069}, "sites": [["Sn", "3a", 0, 0, 0], ["Ge", "9b", 0.1666, 0.8334, 0.315], ["Te", "3a", 0, 0, 0.5189], ["Te", "9b", 0.1694, 0.8306, 0.8517]], "relaxed_in": "r²SCAN+rVV10", "starting_structure": "an ordered model of a disordered alloy, made by putting other elements into a structure from the Materials Project or the Crystallography Open Database and relaxing it with the learned potential PET-OMat"}, "values": {"lines_allowed_by_symmetry": 12, "strongest_line_cm-1": null, "strongest_line_percent_of_area": null, "strongest_line_efficiency_1e-9_per_cm_per_sr": null, "total_efficiency_1e-9_per_cm_per_sr": null, "lines": [{"frequency_cm-1": 45, "symmetry": "E", "area_percent_of_strongest": null, "kinetic_energy_and_motion": "Sn 46%, Te 42%"}, {"frequency_cm-1": 50, "symmetry": "A1", "area_percent_of_strongest": null, "kinetic_energy_and_motion": "Te 45%, Sn 43%"}, {"frequency_cm-1": 55, "symmetry": "E", "area_percent_of_strongest": null, "kinetic_energy_and_motion": "Te 70%, Ge 30%"}, {"frequency_cm-1": 69, "symmetry": "A1", "area_percent_of_strongest": null, "kinetic_energy_and_motion": "Te 70%, Ge 19%"}, {"frequency_cm-1": 74, "symmetry": "E", "area_percent_of_strongest": null, "kinetic_energy_and_motion": "Te 62%, Ge 32%"}, {"frequency_cm-1": 91, "symmetry": "E", "area_percent_of_strongest": null, "kinetic_energy_and_motion": "Ge 61%, Te 39%; stretches Ge–Te"}, {"frequency_cm-1": 108, "symmetry": "E", "area_percent_of_strongest": null, "kinetic_energy_and_motion": "Ge 51%, Te 42%; stretches Ge–Te"}, {"frequency_cm-1": 111, "symmetry": "A1", "area_percent_of_strongest": null, "kinetic_energy_and_motion": "Ge 76%, Te 24%; stretches Ge–Te"}, {"frequency_cm-1": 114, "symmetry": "E", "area_percent_of_strongest": null, "kinetic_energy_and_motion": "Te 52%, Sn 25%, Ge 23%; stretches Sn–Te and Ge–Te"}, {"frequency_cm-1": 131, "symmetry": "A1", "area_percent_of_strongest": null, "kinetic_energy_and_motion": "Te 66%, Sn 31%; stretches Sn–Te"}, {"frequency_cm-1": 134, "symmetry": "E", "area_percent_of_strongest": null, "kinetic_energy_and_motion": "Ge 66%, Te 33%; stretches Ge–Te"}, {"frequency_cm-1": 146, "symmetry": "A1", "area_percent_of_strongest": null, "kinetic_energy_and_motion": "Ge 65%, Te 35%; stretches Ge–Te"}], "optical_modes_by_where_symmetry_allows_them": {"Raman and infrared": "5A1 + 7E", "neither Raman nor infrared": "2A2"}, "mean_electronic_permittivity": null}, "ground_state": {"method": "r²SCAN+rVV10", "program": "dft", "energy_above_hull_meV_per_atom": 38, "magnetic_order": "none"}, "notes_on_the_results": {"notes": ["In r²SCAN+rVV10 the crystal has almost no gap, so any laser would be in resonance.", "In r²SCAN+rVV10 the gap is only 0.10 eV, which is too small for us to rely on the response to a field.", "In r²SCAN+rVV10 the least direct gap is only 0.10 eV, which is too small for us to rely on a response of third order. So the lines' areas, the permittivity and any longitudinal frequency are unsettled, and nothing that rests on them counts as a value.", "Its lines under 50 cm⁻¹ aren't counted among the strongest, in the shares or in the efficiencies. They lie close to the laser's own line, and their areas go nearly as the inverse square of an unsure frequency. As calculated, and in percent of the strongest line above 50 cm⁻¹, those areas are 4 at 45 and under 1 at 50 cm⁻¹.", "By the unsettled areas, the line of largest area above 50 cm⁻¹, at 91 cm⁻¹ and of symmetry E, has an efficiency of 1718299 × 10⁻⁹ per cm and steradian, and 39% of the area of all the transverse lines above 50 cm⁻¹. Together, they have 4416330 in the same unit.", "With a least direct gap of only 0.10 eV in r²SCAN+rVV10, the Raman strengths are rough, and in our test a gap of 1.2 eV gave ZnO the wrong strongest line. They grow fast as a gap narrows, so any error in the gap shows in them, and a laser of 2.33 eV that is near the real gap, or above it, gives other strengths, by resonance.", "Polar modes are given at their transverse frequencies, with only the Raman area that is scattered within about 15 cm⁻¹ of those. Their longitudinal and oblique waves scatter at other frequencies, up to 159 cm⁻¹, and are left out of the lines, the total and the shares.", "Its harmonic spectrum, by frozen waves, isn't settled, since in the runs for the forces the crystal didn't keep the energy or the gap with which it relaxed. So its stability isn't known, and the same may have spoilt the numbers here.", "The remaining notes are on the crystal's structure and ground state.", "In r²SCAN+rVV10, a gap as narrow as this crystal's is often half the real one, or less."]}, "run_times": {"this_property": ["r²SCAN+rVV10 finite-difference Γ-point phonons with their ground state (8 atoms, 500 k-points): 5.3 min on 16 vCPUs (AMD EPYC).", "r²SCAN+rVV10 finite-difference Γ-point phonons with their ground state (8 atoms, 196 k-points): 7 s on one H100 GPU.", "r²SCAN DFPT permittivity and Born charges with their ground state (8 atoms, 196 k-points, 2,000-point k-mesh for the density and further k-points of its own for the field's response): 80 s on 16 vCPUs (AMD EPYC).", "r²SCAN DFPT Raman tensors and χ⁽²⁾ with their ground state (8 atoms, 4×4×4 k-mesh, 13×13×13 k-mesh for the density and further k-points of its own for the field's response): 54 min on 16 vCPUs (AMD EPYC).", "Together these used 16 vCPU-hours and 7 s of an H100."]}}